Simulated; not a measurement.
{"material": "amorphous Ti₃₉Si₃₇Hf₂₄ oxide", "nominal_atomic_percent": {"Hf": 8.0, "O": 66.67, "Si": 12.33, "Ti": 13.0}, "how_its_cells_were_made": "The learned potential PET-MAD-S 1.6 cooled 6 melts of about 100 atoms (starting temperature 3900 to 4400 K) at 85 to 96 K/ps, with its pressure corrected to DFT's, to 45% of their starting temperature, and then to 300 K in a few ps. VASP, in r²SCAN+rVV10 without spin, then relaxed each glass's atoms and volume at 0 K. Springs kept the hot anions from pairing. So fast a quench leaves more disorder than a real glass has, and the composition may really crystallise or unmix.", "cell": "Number 5 of 6. One cell's values scatter about the glass's.", "atoms_in_the_cell": {"Hf": 8, "O": 66, "Si": 12, "Ti": 13}, "structure": {"method": "A learned potential's quench, last relaxed in r²SCAN+rVV10 by our DFT code.", "cubic_cell_side_angstrom": 10.689, "positions_angstrom": {"Hf": [[2.76, 7.58, 1.43], [6.77, 7.49, 7.13], [5.35, 2.33, 10.21], [0.35, 5.05, 3.26], [6.32, 7.79, 10.31], [3.16, 7.67, 8.21], [10.01, 1.12, 2.21], [9.75, 6.55, 8.91]], "O": [[3.67, 7.45, 3.27], [4.38, 3.91, 5.73], [9.33, 6.35, 3.23], [3.54, 9.6, 7.97], [2.31, 8.32, 10.19], [8.34, 7.53, 0.93], [3.77, 5.73, 9.06], [1.32, 3.38, 10.0], [6.94, 9.56, 7.38], [10.22, 8.44, 9.95], [0.96, 10.62, 9.66], [3.65, 0.98, 10.24], [5.87, 1.61, 1.45], [2.44, 4.97, 3.98], [7.81, 7.29, 8.82], [2.35, 9.49, 1.89], [8.9, 8.06, 6.27], [10.53, 2.04, 8.18], [8.35, 0.88, 8.42], [7.52, 6.14, 5.62], [8.67, 2.33, 6.27], [5.63, 8.32, 5.57], [4.97, 0.54, 6.34], [7.13, 3.17, 10.25], [1.95, 8.78, 4.74], [10.01, 9.14, 4.23], [0.58, 2.25, 5.69], [7.11, 3.57, 4.68], [1.16, 8.27, 8.0], [0.27, 4.88, 1.31], [0.57, 6.38, 5.0], [5.27, 7.86, 8.66], [5.66, 9.4, 0.82], [6.23, 5.66, 10.28], [3.13, 6.84, 6.39], [2.66, 5.53, 0.64], [4.67, 3.01, 8.38], [2.27, 4.28, 7.27], [10.43, 9.78, 1.63], [5.61, 9.43, 3.45], [4.61, 3.45, 3.15], [7.8, 10.22, 5.01], [1.18, 7.27, 2.66], [4.59, 6.96, 0.63], [5.17, 5.78, 4.3], [9.8, 5.66, 7.16], [8.9, 1.95, 3.61], [5.68, 5.56, 7.18], [0.58, 2.97, 3.13], [8.14, 10.49, 1.81], [0.87, 0.52, 3.62], [3.63, 1.1, 2.39], [9.6, 4.34, 4.71], [5.85, 1.06, 3.84], [5.84, 0.61, 9.01], [6.81, 7.13, 2.78], [7.69, 9.59, 9.96], [7.82, 4.97, 1.52], [8.87, 5.1, 9.84], [2.54, 1.46, 7.59], [9.59, 1.73, 0.33], [0.81, 5.93, 9.59], [4.51, 3.92, 0.33], [2.78, 2.37, 4.52], [1.21, 1.39, 1.12], [9.89, 10.6, 6.53]], "Si": [[4.97, 1.93, 2.81], [7.2, 10.49, 8.66], [8.12, 6.42, 2.19], [4.32, 5.46, 10.62], [7.53, 4.67, 10.61], [3.54, 3.81, 4.33], [1.24, 1.98, 4.24], [0.99, 9.03, 9.43], [8.62, 3.01, 4.79], [1.24, 4.86, 0.02], [9.16, 9.52, 5.55], [9.38, 1.29, 7.25]], "Ti": [[0.9, 9.16, 3.33], [2.74, 0.43, 1.0], [2.33, 6.99, 4.77], [4.09, 4.48, 7.59], [5.41, 7.55, 3.85], [1.39, 2.72, 7.26], [4.12, 0.55, 7.93], [9.44, 6.24, 5.55], [6.0, 10.25, 5.18], [9.04, 9.21, 0.62], [6.14, 4.87, 5.45], [6.33, 10.47, 2.06], [0.41, 1.73, 10.11]]}}, "density": {"method": "The volume that VASP's r²SCAN+rVV10 gave after the learned potential's quench.", "known_error": "It was 4% from the measured density (root mean square) in 45 oxide glasses and dense films.", "g_per_cm3": 4.68}, "thermal_conductivity": {"method": "Calculated by the harmonic theory of Allen and Feldman, in r²SCAN+rVV10 without spin, by our plane-wave PAW DFT code. That relaxed the cell's atoms again at its volume, to 0.003 eV/Å, and found its force constants by perturbation theory, at 500 eV and Γ. They were interpolated to 4×4×4 wavevectors, with the long-ranged forces of the Born charges. A mode's diffusivity sums its couplings to the others by the heat flux, and we gave that sum's delta function a Gaussian's standard deviation of 1.3 meV, which is four spacings of the lower half of the modes. The modes have Bose–Einstein statistics, and the structure is frozen at every temperature. Anharmonicity, the long free paths of sound waves, any electrons' heat and a film's interfaces are left out.", "known_error": "It usually reads low, and it failed its check on films. For about 55 bulk oxide glasses at room temperature, it gave a median 0.8 of the measured value, and 0.65 to 1.1 for eight in ten. About a quarter of those were measured as diffusivities, which we multiplied by our own heat capacities. For 19 oxide and nitride films the median was 0.8 too, but that range was 0.5 to 1.6, and it predicted the changes between one laboratory's films no better than assuming none. In–Zn and In–Ga–Zn oxides read 0.45 to 0.75, and no oxide of Hf or Zr could be checked. Other temperatures are nearly unchecked, and the cold values can be much lower still, as Si₃N₄'s was at 100 K.", "at_300_k_w_per_m_k": 0.87, "along_x_y_and_z_at_300_k_w_per_m_k": [0.942, 0.807, 0.86], "by_temperature_w_per_m_k": {"100 K": 0.414, "150 K": 0.583, "200 K": 0.708, "250 K": 0.8, "300 K": 0.87, "400 K": 0.963, "500 K": 1.02, "600 K": 1.06}}, "dielectric_response": {"method": "Perturbation theory in r²SCAN+rVV10 by our DFT code, on a shifted 2×2×2 mesh, with the ions' part from the harmonic modes at Γ. One soft mode can dominate that part in a cell.", "known_error": "These weren't themselves checked against measurements. In 356 oxide cells both constants were a median 2% above those of a method in VASP, whose static constant erred by about 25% against measured oxides. That one was 1.6 to 1.8 times too high for five of nine films with much La or Zr, and only 0.4 to 0.6 of the four highest measured constants, those of Nb₂O₅, SrTa₂O₆, LaLuO₃ and a bismuth borate.", "electronic_dielectric_constant": 3.84, "static_dielectric_constant": 14.0, "mean_born_charges_e": {"Hf": 5.06, "O": -2.22, "Si": 3.77, "Ti": 4.7}}, "run_times": ["r²SCAN+rVV10 relaxation, perturbation theory with a field and Allen–Feldman sums in our DFT code (99 atoms): 572 s on 16 vCPUs (AMD EPYC)."]}